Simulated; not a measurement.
{"fragment": "H", "formula": "H", "covered_by": "(Cp)*, 6 in the cell, or 3.0 a nm²", "abbreviations": {"Cp": "cyclopentadienyl, C5H5"}, "face": "Al₃Sc(111)", "about": "Part of a network of reactions for the thermal atomic layer deposition of Al3Sc on itself. The slab was cut from the crystal at rev-vdW-DF2's lattice (a = 4.094 Å), and is 7.3 Å thick, with its lowest 50% of atoms held and Al and Sc outermost. In rev-vdW-DF2 it had the lowest surface energy of 9 endings of 5 low-index faces that aren't polar, each in its smallest cell, at chemical potentials midway between those of the film's equilibria with its two neighbouring solids. In rev-vdW-DF2's tests of this slab with Cl, CO and an adatom, a finer k-mesh than the energies' moved an energy of adsorption by up to 0.03 eV (2.3%), a wider cell (where the site was the same) by 0.04 eV (2.8%), and more held layers by 0.11 eV (7.6%), where the percentages are of those energies' mean size.", "method": "Plane-wave PAW DFT in our DFT code. rev-vdW-DF2 made the structures and vibrations, from starts that learned potentials proposed, and r²SCAN+rVV10, optB88-vdW and RPBE are single points on those structures. optB88-vdW is close kin to rev-vdW-DF2, so their agreement shows little. RPBE has no dispersion, so it binds large fragments too weakly, to the slab and to each other. A star marks what is adsorbed. Energies are electronic, with no zero-point energy unless they say so. PET-MAD ran with D3 dispersion. The slab is Al84Sc28, with its lowest 56 atoms held, in a cell of 2.03 nm² by 25 Å, with a dipole correction. Its k-mesh is 2×2 shifted for structures and 2×2 shifted for energies, which are extrapolated from a Gaussian smearing of 0.2 eV. Each energy had a search for lower electronic states. rev-vdW-DF2's also tested for a magnet, and the other methods have spin only where it found one. In a bond or a structure the slab's atoms are marked (s) and the layer's (l), and z is from the slab's highest atom under the layer alone. Atoms count as bonded within 1.22 times the sum of their covalent radii plus 0.1 Å, and hollows of different stacking aren't told apart. Wavenumbers are with the slab held still, so by the reduced mass the stretch of a bond to one of its atoms is too low, by up to about half where that atom is much the lighter. The layer is held still too, so the stretch of a heavy atom's bond to one of its light atoms can be several times too low. The layer's copies are spectators, and whatever the equation names is added to them. Every structure has that same count, which stay whole on the slab but are arranged anew, and its energy is taken against the layer alone, as its own search arranged it, which needn't be the lowest way. What is added can squeeze the spectators into the rest of a small cell, which can cost more than on a wide face at this coverage. Only a metal atom that is added, bare or in a complex, may bond to spectators, and not if one of its ligands is their like. Any other bond to one counts as another species, and so as another step. Whether such a layer would form, or last at a process's temperature, isn't tested here.", "the_layer_alone_in_rev-vdW-DF2": {"copies_by_their_bonds": {"C to 1 Sc (×5)": 6}, "it_rebuilds_the_face": "It moves atoms of the slab by up to about 1.3 Å."}, "known_errors": ["Against 9 binding energies of H, O and small molecules on Ru, Rh and Ir, derived from measurements, the mean absolute error was 0.33 eV (29% of the mean size) in rev-vdW-DF2, 0.49 (43%) in r²SCAN+rVV10, 0.33 (29%) in optB88-vdW and 0.29 (25%) in RPBE. In rev-vdW-DF2, all of them were too strong. RPBE's error is mostly that of NH₃ and two alkanes, which it binds too weakly or not at all. In rev-vdW-DF2, 7 differences between them of over 0.2 eV (0.61 on average) were 25% off, and 100% had the right sign. So rev-vdW-DF2 missed our pass mark (0.2 eV and 25%, with differences under 50% off and 85% right in sign). Trends between faces are barely tested. No measured case had a halogen, a precursor or a large ligand, or was on Mo or a compound.", "That check is of clean faces. Among spectators only two values were checked, water's binding among O on Ru and CO's barrier to burning among O on Rh (with 0.44 of a layer, against the measured 0.5), and the mean absolute error was 0.18 eV (20% of the mean size) in rev-vdW-DF2, 0.33 (37%) in r²SCAN+rVV10, 0.18 (21%) in optB88-vdW and 0.27 (30%) in RPBE. These are too few for a pass.", "A lower arrangement may exist. A fragment that is no step's reactant has seldom had such a start.", "Of 161 random states and tops on covered faces, a search twice as long from another seed found one lower by over 0.1 eV for 29 (18%), by 1.12 eV at most, and only a higher one for 25. It found one for 1 of the 2 that had none.", "In 14 random cases with no spin in the narrower cells, VASP's r²SCAN+rVV10 gave the saddles' heights over their two ends within 0.008 eV of this program's on average (1.0% of their mean size), and 0.04 eV at worst."], "search": "The learned potential PET-MAD relaxed 126 starts, and then 64 changes to the lowest. Some were set aside, as it bonded to a spectator (12 starts). Another learned potential relaxed the lowest again. DFT relaxed 4 of the proposed structures.", "reaction": "0.5 H2(g) → H*", "its_energy_eV": {"covered": {"rev-vdW-DF2": -0.32, "r²SCAN+rVV10": -0.38, "optB88-vdW": -0.33, "RPBE": -0.21, "range": "0.17 eV, 55% of their mean size (0.06 eV without RPBE)", "signs": "agree"}, "clean": {"rev-vdW-DF2": -0.43, "r²SCAN+rVV10": -0.51, "optB88-vdW": -0.43, "RPBE": -0.3}}, "rise_from_the_clean_face_eV": {"rev-vdW-DF2": 0.11, "r²SCAN+rVV10": 0.12, "optB88-vdW": 0.11, "RPBE": 0.09, "range": "0.03 eV, 28% of their mean size (0.01 eV without RPBE)", "signs": "agree"}, "in_rev-vdW-DF2": {"bonded": "H to 2 Al and 1 Sc", "bonded_on_the_clean_face": "H to 2 Al and 1 Sc", "bonds_to_the_slab_Å": {"H1–Al(s)": [1.9, 1.93], "H1–Sc(s)": [2.04]}, "bader_charge_e": -0.85, "work_function_eV": {"the_layer_alone": 4.02, "with_it": 4.02}, "wavenumbers_cm-1": "555 851 1070", "to_the_nearest_spectators_Å": ["H1–H(l) 2.56", "H1–H(l) 3.21", "H1–H(l) 4.31"], "structure_Å": "H1 0.00 0.00 -0.27; Sc(s) 1.73 -0.37 -1.27; Al(s) -0.33 1.56 -1.31; Al(s) -1.02 -1.39 -1.14; H(l) -1.77 0.95 1.32; H(l) -1.45 -1.51 2.17; H(l) -0.16 -3.92 1.52"}, "notes": ["Some of the clean face's values are from a cell of another width."], "notes_on_the_results": {"doubts": ["H*, with the layer, moves an atom of the slab by about 1.32 Å, so it doesn't simply lie on the face as that was cut."]}, "run_times": ["a search for a fragment's layers with the learned potential PET-MAD (192 atoms): 4,096 s on 16 vCPUs (AMD EPYC).", "anneals by molecular dynamics, and relaxations with a learned potential, and not DFT (172 atoms): 144 s on one shared H100.", "relaxations with a learned potential, and not DFT, 2 runs (172 to 173 atoms): 2 to 4 s each on one shared H100.", "rev-vdW-DF2 relaxation of a slab in our DFT code, 9 runs (172 to 173 atoms): 221 to 861 s each on 16 vCPUs (AMD EPYC, Intel Xeon).", "rev-vdW-DF2 single point on a slab in our DFT code, with a search for lower electronic states, 3 runs (172 to 173 atoms): 57 to 222 s each on 16 vCPUs (AMD EPYC, Intel Xeon).", "a search for a fragment's poses with the learned potential PET-MAD (113 atoms): 103 s on 16 vCPUs (Intel Xeon).", "a search for a fragment's poses among spectators with the learned potential PET-MAD (173 atoms): 1,194 s on 16 vCPUs (Intel Xeon).", "r²SCAN+rVV10 single point on a slab in our DFT code, with a search for lower electronic states, 2 runs (172 to 173 atoms): 101 to 119 s each on 16 vCPUs (AMD EPYC).", "optB88-vdW single point on a slab in our DFT code, with a search for lower electronic states, 2 runs (172 to 173 atoms): 57 to 123 s each on 16 vCPUs (AMD EPYC, Intel Xeon).", "RPBE single point on a slab in our DFT code, with a search for lower electronic states, 2 runs (172 to 173 atoms): 45 to 96 s each on 16 vCPUs (AMD EPYC, Intel Xeon).", "rev-vdW-DF2 force constants of an adsorbate by finite differences in our DFT code (173 atoms): 173 s on 16 vCPUs (AMD EPYC)."]}